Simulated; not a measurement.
{"material": "amorphous SiO₂/largely crystalline HfO₂ with an oxide layer of 50% Al and 50% Ho, at 10.9×10¹⁴ cations/cm²", "family": "thinner and thicker dipole layers between amorphous silica and largely crystalline hafnia", "design": {"dopant": "Al", "codopant": "Ho", "share": 50, "cations": 12}, "added_cations_1e14_per_cm2": {"Al": 5.44, "Ho": 5.44}, "method": "Learned potentials made this structure. NEP89 quenched the two films, and PET-MAD relaxed them, and then, with every mass set to 25 u, melted the middle of the stack at 5000 K, held it at 3200 K for 4.5 ps, cooled it to 1400 K in 9 ps and then to 100 K, and relaxed it. r²SCAN in our DFT code at 500 eV (PAW, Γ point, dipole correction) then relaxed it for up to 12 steps, towards 0.12 eV/Å. Atoms tagged 0 stayed where the potentials put them, and those tagged 2 moved as one body. The undoped stacks' and crystalline oxides' values were calculated beforehand in our DFT code, with the same PAW files. A threshold shift is the vacuum step of a blank, which is the same stack with a layer of HfO₂, less this stack's. The learned potential is poor for open 4f shells, so it melted Y in place of Ho, and only the DFT relaxation tells the two apart. There Ho is trivalent, with its 4f electrons held in the core, so their levels are left out of the gap. The blank's layer has as many cations as this one. What HSE06 adds to the blank is taken from a blank with eight. No cell was tested for whether bonds still join the silica to the hafnia.", "check_against_measurements": "At this dose the method failed its check. With La, Al and Y, mean shifts from the blank were 0.37 V off, where predicting no shift gives 0.29, though the three came out in the measured order. From the stack with no layer, which wasn't the check's zero, they were 0.20 V off. The measured values were interpolated or scaled from other doses, and the other elements and quantities are unchecked at this one. Measured with Al alone, in other stacks: +40 mV for each 10¹⁴/cm² (Suarez-Segovia et al., IEEE Electron Device Letters), and +0.12 V for 0.56 nm of its oxide (Zheng et al., IEEE Transactions on Electron Devices, 2022). No measured shift was compared for Ho.", "limits": "There is no silicon channel, gate metal or fixed charge, and the layer was put at the interface by hand. The potentials have no explicit long-range electrostatics. PET-MAD's energies favour large dipoles more than r²SCAN's do, so it probably exaggerates differences between layers. The slab's free faces can set its gap. The melt's height is fixed by an assumed volume for each oxide, which the added thickness mostly repeats.", "note": "This is one small glass. Its step scatters from glass to glass by 0.6 to 1.2 V, depending on the layer, so only the mean of many is a prediction. A state's shares are as our DFT code divides it among the atoms, and another division would give other shares.", "caution": "Some of these results are doubtful; see the notes after them.", "zero_of_the_shifts": "The blank only adds HfO₂ to HfO₂, which should shift nothing, yet its vacuum step lies 0.41 ± 0.05 V from that of the stack with no layer, for an unknown cause. So the zero of these shifts is unsure by about that much, and those from the blank were mostly more negative than the measured ones. This layer's mean shift is negative from the blank and positive from the stack with no layer, so the calculation doesn't show which way it moves a threshold.", "threshold_shift_of_all_cells_V": {"mean": -0.282, "standard_error": 0.087, "cells": 128, "mean_from_the_stack_with_no_layer": 0.128}, "r2SCAN": {"vacuum_step_hafnia_less_silica_eV": -0.671, "slab_gap_eV": 4.015, "highest_filled_state_shares": {"O": 0.94, "Si": 0.0, "Hf": 0.01, "Al": 0.03, "Ho": 0.02}, "lowest_empty_state_shares": {"O": 0.4, "Si": 0.0, "Hf": 0.6, "Al": 0.0, "Ho": 0.0}, "threshold_shift_V": -0.586, "largest_force_left_eV_per_angstrom": 0.109, "dopants": {"Al": {"effective_coordination_number": 4.22, "oxygen_bond_angstrom": 1.777, "share_of_its_oxygens_on_Si": 0.39, "share_of_its_oxygens_on_Hf": 0.48}, "Ho": {"effective_coordination_number": 5.2, "oxygen_bond_angstrom": 2.252, "share_of_its_oxygens_on_Si": 0.33, "share_of_its_oxygens_on_Hf": 0.6}}, "Si_O_Si_bridges": 41, "oxygens_on_one_Si": 14, "O_O_bonds": 0}, "HSE06_on_that_structure": {"vacuum_step_hafnia_less_silica_eV": -0.793, "slab_gap_eV": 5.031}, "structure_from_the_learned_potentials": {"cell_angstrom": [10.5, 10.5, 30.0], "elements": "O Si Si O O Si Si O O Si O O Si O O O O O Si O O O O O O O O O Si O O Si O O O Si Si O O O Si O O O Si O O Si O O Si Si Si O Si O O O O Si O O Si Si Si O Si Si O O O O Hf Hf O Hf Hf O O O Hf Hf O O O O O O O O O O Hf O O O Hf Hf Hf O O O O O O Hf O Hf O O O O O O O O O Hf Hf Hf O O O Hf O O O Hf O O Hf Hf Hf O O Hf O O Hf O O Hf O Hf Al Al Ho O O Al Al O O O O Ho O Ho Ho O O O O O Ho O O O Al Ho O O Al O", "tags": "100010111110100100110000101010101110111100001000010111000110101000100110121112112212122212122221121221112221121211222221211111121211212222111122111111111111111111111111111111", "positions_angstrom": [[10.078, 0.16, 9.888], [2.773, 7.508, 6.114], [5.548, 6.995, 6.919], [3.584, 1.217, 7.86], [2.678, 1.743, 10.361], [3.217, 6.475, 8.625], [10.376, 4.853, 10.613], [1.161, 1.775, 14.112], [3.881, 9.928, 9.928], [4.312, 8.504, 10.661], [8.149, 2.441, 9.41], [2.497, 7.604, 7.714], [0.77, 0.209, 13.96], [8.548, 8.969, 5.957], [0.393, 4.509, 6.693], [5.2, 1.086, 14.17], [6.854, 7.806, 7.431], [10.115, 5.268, 9.056], [3.837, 1.008, 9.456], [6.93, 8.892, 14.836], [9.142, 8.653, 8.527], [6.147, 5.694, 6.157], [2.276, 0.732, 5.727], [8.913, 0.657, 7.494], [1.176, 3.896, 10.435], [10.33, 0.14, 5.349], [0.108, 10.29, 12.533], [8.212, 4.478, 7.4], [10.042, 9.652, 11.198], [4.796, 1.503, 5.577], [9.07, 4.116, 11.182], [2.027, 4.667, 6.647], [3.348, 7.14, 10.156], [8.538, 9.043, 11.395], [5.143, 1.94, 9.794], [0.05, 9.358, 8.947], [5.289, 3.562, 9.564], [3.991, 8.275, 12.235], [5.937, 8.413, 10.484], [1.405, 7.176, 13.743], [6.69, 4.342, 6.858], [7.545, 0.778, 5.233], [4.416, 7.71, 5.962], [2.776, 3.269, 6.237], [7.058, 9.568, 10.914], [5.593, 3.934, 8.0], [2.401, 5.958, 5.679], [9.656, 5.201, 7.509], [9.346, 6.672, 6.898], [6.377, 10.267, 12.219], [8.824, 0.057, 5.962], [2.6, 3.286, 10.865], [3.958, 4.768, 15.566], [0.537, 8.573, 10.328], [1.202, 10.078, 6.054], [2.55, 5.073, 8.135], [4.798, 6.534, 8.279], [0.258, 5.998, 11.75], [3.862, 4.142, 10.176], [6.364, 1.635, 5.99], [6.5, 4.163, 10.435], [6.475, 1.238, 7.572], [7.783, 3.208, 10.819], [3.366, 1.736, 6.344], [7.773, 1.135, 8.556], [0.888, 9.844, 7.645], [0.108, 6.122, 13.465], [8.456, 7.984, 7.222], [6.737, 3.186, 5.745], [2.738, 3.653, 12.433], [7.277, 0.01, 9.628], [1.851, 8.677, 5.461], [4.59, 3.517, 20.58], [4.618, 2.172, 24.341], [1.072, 1.544, 19.091], [8.308, 3.357, 20.651], [1.265, 8.571, 20.697], [2.867, 1.023, 24.765], [2.791, 9.944, 20.909], [8.079, 9.612, 19.117], [2.865, 10.089, 23.238], [6.37, 10.088, 23.236], [0.989, 4.392, 19.167], [4.618, 3.424, 22.759], [3.954, 7.597, 18.569], [6.37, 8.715, 24.706], [9.868, 8.714, 24.717], [8.129, 8.676, 22.754], [5.004, 1.951, 19.266], [2.865, 6.276, 24.766], [8.597, 4.336, 18.864], [4.618, 0.7, 22.95], [9.865, 4.834, 23.242], [8.117, 5.952, 22.946], [6.369, 1.023, 24.764], [2.91, 7.366, 20.894], [7.883, 8.374, 20.654], [4.617, 7.422, 24.338], [7.748, 7.139, 15.529], [1.109, 8.676, 22.754], [8.12, 3.426, 22.757], [9.836, 9.612, 21.125], [6.297, 9.822, 21.054], [7.794, 1.66, 19.748], [1.117, 0.703, 22.949], [2.864, 4.835, 23.244], [4.616, 5.95, 22.951], [1.172, 3.119, 20.628], [6.486, 4.255, 21.046], [6.369, 3.464, 24.712], [4.71, 4.798, 19.101], [8.12, 0.703, 22.946], [8.808, 8.385, 16.605], [0.735, 6.99, 19.585], [1.116, 3.425, 22.762], [2.863, 8.715, 24.706], [6.367, 6.274, 24.765], [8.12, 2.17, 24.34], [6.367, 4.836, 23.241], [8.234, 10.419, 15.955], [4.618, 8.675, 22.754], [2.917, 3.494, 15.313], [2.872, 4.598, 21.108], [6.409, 0.394, 19.047], [4.609, 9.943, 19.02], [9.929, 2.07, 20.923], [9.87, 4.714, 21.121], [8.119, 7.422, 24.337], [1.283, 8.112, 16.506], [9.863, 3.462, 24.716], [9.729, 0.536, 19.496], [3.124, 0.842, 19.21], [1.114, 7.423, 24.338], [2.971, 2.167, 20.708], [9.864, 6.27, 24.766], [9.868, 10.084, 23.24], [9.867, 1.019, 24.767], [1.115, 5.951, 22.95], [4.524, 8.452, 20.422], [6.189, 7.305, 20.267], [3.027, 1.231, 17.247], [10.406, 7.937, 17.772], [2.867, 3.465, 24.717], [1.116, 2.169, 24.344], [9.269, 4.547, 17.113], [4.33, 7.366, 16.873], [0.764, 1.609, 16.679], [0.65, 9.492, 18.954], [10.285, 10.448, 15.217], [6.745, 1.237, 13.236], [2.088, 8.306, 15.018], [10.202, 5.965, 17.603], [5.276, 3.999, 16.092], [7.89, 1.123, 14.516], [3.818, 8.289, 15.453], [4.82, 1.931, 16.161], [3.424, 5.82, 16.705], [4.976, 9.425, 13.956], [2.986, 6.181, 12.506], [9.223, 6.613, 14.105], [0.716, 4.712, 13.914], [10.18, 3.297, 16.456], [6.523, 0.576, 17.042], [8.692, 6.887, 19.603], [2.737, 5.84, 19.137], [7.348, 2.317, 12.041], [4.082, 5.6, 14.153], [6.07, 7.125, 16.83], [10.037, 5.578, 19.461], [6.643, 5.786, 18.54], [2.127, 9.844, 14.179], [7.855, 5.385, 16.53], [1.805, 3.371, 13.958], [9.379, 0.714, 17.514]]}, "structure_after_r2SCAN": {"cell_angstrom": [10.5, 10.5, 30.0], "elements": "O Si Si O O Si Si O O Si O O Si O O O O O Si O O O O O O O O O Si O O Si O O O Si Si O O O Si O O O Si O O Si O O Si Si Si O Si O O O O Si O O Si Si Si O Si Si O O O O Hf Hf O Hf Hf O O O Hf Hf O O O O O O O O O O Hf O O O Hf Hf Hf O O O O O O Hf O Hf O O O O O O O O O Hf Hf Hf O O O Hf O O O Hf O O Hf Hf Hf O O Hf O O Hf O O Hf O Hf Al Al Ho O O Al Al O O O O Ho O Ho Ho O O O O O Ho O O O Al Ho O O Al O", "tags": "100010111110100100110000101010101110111100001000010111000110101000100110121112112212122212122221121221112221121211222221211111121211212222111122111111111111111111111111111111", "positions_angstrom": [[10.114, 0.124, 9.927], [2.773, 7.508, 6.114], [5.548, 6.995, 6.919], [3.584, 1.217, 7.86], [2.74, 1.641, 10.371], [3.217, 6.475, 8.625], [10.445, 4.745, 10.55], [1.365, 1.622, 13.901], [3.979, 9.869, 9.882], [4.412, 8.442, 10.617], [8.16, 2.443, 9.391], [2.497, 7.604, 7.714], [1.049, 0.053, 13.822], [8.548, 8.969, 5.957], [0.393, 4.509, 6.693], [5.447, 0.989, 14.158], [6.854, 7.806, 7.431], [10.115, 5.268, 9.056], [3.895, 0.955, 9.442], [7.08, 8.694, 14.602], [9.142, 8.653, 8.527], [6.147, 5.694, 6.157], [2.276, 0.732, 5.727], [8.913, 0.657, 7.494], [1.154, 3.689, 10.301], [10.33, 0.14, 5.349], [0.278, 10.073, 12.487], [8.212, 4.478, 7.4], [10.1, 9.54, 11.18], [4.796, 1.503, 5.577], [9.104, 4.106, 11.164], [2.027, 4.667, 6.647], [3.384, 7.113, 10.146], [8.585, 8.966, 11.36], [5.191, 1.908, 9.768], [0.05, 9.358, 8.947], [5.302, 3.53, 9.556], [4.175, 8.166, 12.188], [6.03, 8.329, 10.372], [1.655, 7.076, 13.514], [6.69, 4.342, 6.858], [7.545, 0.778, 5.233], [4.416, 7.71, 5.962], [2.776, 3.269, 6.237], [7.119, 9.491, 10.841], [5.593, 3.934, 8.0], [2.401, 5.958, 5.679], [9.656, 5.201, 7.509], [9.346, 6.672, 6.898], [6.415, 10.21, 12.108], [8.824, 0.057, 5.962], [2.598, 3.193, 10.815], [4.206, 4.542, 15.366], [0.562, 8.497, 10.254], [1.202, 10.078, 6.054], [2.55, 5.073, 8.135], [4.798, 6.534, 8.279], [0.481, 5.858, 11.624], [3.857, 4.084, 10.142], [6.364, 1.635, 5.99], [6.509, 4.149, 10.426], [6.475, 1.238, 7.572], [7.808, 3.209, 10.807], [3.366, 1.736, 6.344], [7.773, 1.135, 8.556], [0.888, 9.844, 7.645], [0.334, 6.05, 13.308], [8.456, 7.984, 7.222], [6.737, 3.186, 5.745], [2.738, 3.618, 12.356], [7.324, -0.026, 9.589], [1.851, 8.677, 5.461], [4.868, 3.178, 20.186], [4.901, 1.791, 23.961], [1.343, 1.187, 18.794], [8.579, 3.038, 20.271], [1.55, 8.203, 20.334], [3.15, 0.643, 24.385], [3.07, 9.579, 20.556], [8.365, 9.266, 18.755], [3.148, 9.708, 22.857], [6.653, 9.707, 22.856], [1.277, 4.028, 18.777], [4.9, 3.044, 22.379], [4.079, 7.358, 18.285], [6.653, 8.334, 24.326], [10.151, 8.333, 24.337], [8.412, 8.296, 22.374], [5.262, 1.648, 18.779], [3.148, 5.895, 24.386], [8.868, 3.978, 18.442], [4.901, 0.319, 22.57], [10.148, 4.453, 22.862], [8.4, 5.572, 22.566], [6.652, 0.642, 24.384], [3.18, 6.99, 20.59], [8.154, 7.998, 20.272], [4.9, 7.042, 23.958], [7.905, 6.944, 15.232], [1.392, 8.296, 22.374], [8.403, 3.046, 22.377], [10.104, 9.226, 20.765], [6.587, 9.446, 20.694], [8.02, 1.304, 19.513], [1.4, 0.323, 22.568], [3.147, 4.455, 22.864], [4.899, 5.569, 22.571], [1.46, 2.774, 20.261], [6.76, 3.915, 20.658], [6.652, 3.084, 24.332], [4.964, 4.496, 18.755], [8.402, 0.322, 22.566], [9.031, 8.138, 16.296], [0.991, 6.631, 19.245], [1.399, 3.044, 22.382], [3.146, 8.335, 24.326], [6.65, 5.894, 24.384], [8.402, 1.789, 23.959], [6.65, 4.456, 22.861], [8.511, 10.175, 15.707], [4.901, 8.294, 22.374], [3.147, 3.296, 15.155], [3.142, 4.231, 20.725], [6.693, 0.049, 18.737], [4.906, 9.62, 18.695], [10.197, 1.75, 20.573], [10.158, 4.371, 20.725], [8.402, 7.042, 23.957], [1.494, 7.839, 16.227], [10.146, 3.081, 24.335], [9.99, 0.201, 19.208], [3.384, 0.47, 18.868], [1.397, 7.042, 23.958], [3.276, 1.81, 20.337], [10.147, 5.89, 24.386], [10.151, 9.704, 22.859], [10.15, 0.638, 24.387], [1.398, 5.57, 22.57], [4.79, 8.094, 20.088], [6.451, 6.959, 19.84], [3.244, 0.909, 16.928], [10.609, 7.613, 17.467], [3.15, 3.084, 24.337], [1.399, 1.789, 23.964], [9.534, 4.274, 16.67], [4.54, 7.121, 16.627], [1.008, 1.375, 16.49], [0.909, 9.164, 18.618], [10.624, 10.232, 15.107], [6.914, 1.12, 13.151], [2.331, 8.165, 14.799], [10.485, 5.64, 17.226], [5.532, 3.823, 15.94], [8.224, 0.813, 14.212], [4.04, 8.083, 15.251], [5.093, 1.76, 16.148], [3.627, 5.588, 16.478], [5.13, 9.358, 13.862], [3.226, 6.011, 12.382], [9.418, 6.572, 13.828], [0.867, 4.667, 13.888], [10.478, 3.05, 15.996], [6.818, 0.32, 16.754], [8.957, 6.529, 19.196], [2.988, 5.513, 18.817], [7.386, 2.304, 12.013], [4.364, 5.382, 13.967], [6.276, 6.856, 16.594], [10.314, 5.206, 19.055], [6.91, 5.422, 18.156], [2.435, 9.723, 13.985], [8.112, 5.144, 16.147], [1.879, 3.272, 13.935], [9.6, 0.544, 17.276]]}, "notes_on_the_results": {"known_limit": "Where our DFT code holds a lanthanide's 4f shell in the core, it uses pslibrary's PAW files with an added f projector. That projector was set by agreement with VASP, so a repeat in VASP isn't wholly independent. "}, "run_times": ["melt and quench of 2 cells with the learned potential PET-MAD, 64 runs (174 atoms): 2,247 to 5,195 s each on 4 vCPUs (AMD EPYC, Intel Xeon).", "r²SCAN relaxation in our DFT code, 128 runs (174 atoms): 154 to 872 s each on 16 vCPUs (AMD EPYC, Intel Xeon).", "HSE06 single point in our DFT code, 4 runs (174 atoms): 819 to 1,365 s each on 16 vCPUs (AMD EPYC, Intel Xeon)."]}